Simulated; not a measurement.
{"formula": "Zn(IO3)2·2H2O", "space_group": "P-1", "property": "effective masses", "method": {"name": "r²SCAN+rVV10 without spin–orbit coupling or phonons, as the bare bands' conductivity masses, averaged over each edge's carriers at 300 K", "program": "The DFT code and BoltzTraP2 26.3.1", "known_error": "We have no test on bands as narrow as its holes', whose masses depend strongly on the functional, and whose real carriers often hop as small polarons, while in our tests the electrons' masses of 12 semiconductors were 8% off HSE06's."}, "notes": ["A carrier's mass is the harmonic mean over directions.", "The distance to the next band is the least at one k-point, among the states within 0.1 eV of the edge.", "Spin–orbit coupling on its heavy atoms can change the masses markedly.", "Coordinates of k are in the reciprocal axes of the conventional cell.", "The remaining notes are on the crystal's structure and ground state.", "The gap in r²SCAN+rVV10 is typically 20 to 30% too narrow, by our tests."], "structure": {"cell": {"a": 4.785, "b": 6.584, "c": 10.859, "alpha": 99.3, "beta": 90.8, "gamma": 93.54}, "sites": [["Zn", "1a", 0, 0, 0], ["Zn", "1b", 0, 0, 0.5], ["H", "2i", 0.2342, 0.3749, 0.0192], ["H", "2i", 0.3057, 0.3483, 0.5516], ["H", "2i", 0.4628, 0.2287, 0.0455], ["H", "2i", 0.4575, 0.2042, 0.4439], ["I", "2i", 0.0987, 0.7038, 0.7284], ["I", "2i", 0.3694, 0.7767, 0.2278], ["O", "2i", 0.1476, 0.5664, 0.142], ["O", "2i", 0.2011, 0.7889, 0.3771], ["O", "2i", 0.2048, 0.9875, 0.1689], ["O", "2i", 0.2357, 0.8002, 0.8858], ["O", "2i", 0.2571, 0.9039, 0.6453], ["O", "2i", 0.2737, 0.2396, 0.4774], ["O", "2i", 0.309, 0.2415, 0.9856], ["O", "2i", 0.3571, 0.5184, 0.6825]], "relaxed_in": "r²SCAN+rVV10", "starting_structure": "a calculated one from the Materials Project"}, "values": {"electron_mass_mₑ": 1.0, "electron_masses_by_direction_mₑ": {"at 17° from b": 0.65, "at 23° from the normal to the bc plane": 1.3, "at 18° from the normal to the ab plane": 1.7}, "electron_density_of_states_mass_mₑ": 1.1, "effective_density_of_conduction_states_at_300_K_per_cm3": 2.8e+19, "conduction_bottom_at": "Γ", "distance_to_the_next_conduction_band_eV": 0.23, "hole_mass_mₑ": 3.4, "hole_masses_by_direction_mₑ": {"at 7° from b": 1.9, "at 9° from the normal to the ab plane": 3.3, "at 5° from the normal to the bc plane": 20}, "hole_density_of_states_mass_mₑ": 5.7, "effective_density_of_valence_states_at_300_K_per_cm3": 3.4e+20, "valence_top_at": "near k = (−0.28, 0.46, 0.08)", "distance_to_the_next_valence_band_eV": 0.01}, "ground_state": {"method": "r²SCAN+rVV10", "program": "dft", "energy_above_hull_meV_per_atom": 0, "magnetic_order": "none"}, "run_times": {"this_property": ["r²SCAN+rVV10 single point with band energies, 6 runs (30 atoms, 32 k-points): from 7 s (bands at 1 k-point) to 40 s (bands at 289 k-points) on 16 vCPUs, summing to 2.4 min.", "BoltzTraP2, band interpolation and Boltzmann transport (30 atoms, 7 bands, 598 irreducible k-points): 8 s on 4 vCPUs (AMD EPYC).", "Together these used 39 vCPU-minutes."]}}